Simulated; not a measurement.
{"formula": "Ca3Ni4Ga4", "space_group": "I-43m", "property": "surface energy and work function", "of": {"face": "(2 1 1)", "terminations": ["Ga, with 2 Ga at 0.50 Å beneath it as cut", "CaNiGa, with 2 Ni at 0.73 Å beneath it as cut"]}, "method": {"name": "r²SCAN on a slab", "program": "dft", "known_error": "In our r²SCAN tests, work functions were 0.2 eV too low on average and up to 0.7 (37 faces of 16 crystals), and five elements' mean surface energies within 21% of measurement; compounds' are untested."}, "notes": ["The slab has no spin, so any moment that Ni would take up at the face is left out.", "The surface stress is rough: in our test on one face of a metal, it went from 0.8 to 1.9 N/m with the mesh and the thickness.", "The cut breaks 21.3 Ca–Ga (3.01 to 3.47 Å), 9.1 Ni–Ga (2.32 to 2.44 Å), 7.6 Ca–Ni (3.04 Å), 6.1 Ca–Ca (3.66 Å) and 4.6 Ni–Ni (2.54 Å) bonds per nm², for the two new faces together.", "The slab's two sides differ, so its energy and stress are their means, and any pair of numbers is in the order of the terminations.", "The slab is bare and stoichiometric. A learned potential (PET-OMat) chose its cut and starting positions, from which r²SCAN relaxed it, with its middle held. A reconstruction may have been missed, and no other thickness was tried."], "structure": {"cell": {"a": 7.327}, "sites": [["Ca", "6b", 0, 0.5, 0.5], ["Ni", "8c", 0.1227, 0.1227, 0.1227], ["Ga", "8c", 0.3054, 0.3054, 0.3054]], "relaxed_in": "r²SCAN", "starting_structure": "a calculated one from the Materials Project", "slab": {"atoms": 44, "thickness_A": 12.0, "surface_cell": {"a": 6.34, "b": 10.36, "gamma": 90.0}}}, "values": {"mean_surface_energy_J_per_m2": 1.29, "work_function_eV": [3.63, 3.15], "mean_tensile_surface_stress_averaged_over_directions_N_per_m": 0.9, "outer_atoms_move_out_from_slab_middle_A": [{"Ga": -0.1}, {"Ca": 0.07, "Ni": -0.22, "Ga": 0.02}]}, "ground_state": {"method": "r²SCAN", "program": "dft", "energy_above_hull_meV_per_atom": 0, "magnetic_order": "none"}, "notes_on_the_results": {"notes": ["Another cut of this face gives 1.25 J/m², as the mean of its two sides."]}, "run_times": {"this_property": ["The learned potential PET-OMat, first guess at the structure, which DFT may not use (11 atoms): 6 s on 4 vCPUs (AMD EPYC).", "The learned potential PET-OMat, screening and relaxations of candidate slabs, 3 runs (at most 112 atoms): from 53 s (1 face) to 3.3 min (8 faces) on 16 vCPUs, summing to 5.4 min.", "r²SCAN relaxation in a fixed cell (22 atoms, 36 k-points, cell with vacuum, 10 steps): 2.9 min on 4 vCPUs (Intel Xeon 6975P-C).", "r²SCAN relaxation in a fixed cell, 2 runs (44 atoms, 24 k-points, cell with vacuum): 1.8 min (4 steps) and 2.4 min (5 steps) on 16 vCPUs.", "r²SCAN single point, 5 runs: from 93 s (22 atoms, 81 k-points, cell with vacuum) to 15 min (44 atoms, 54 k-points, cell with vacuum) on 4 vCPUs, summing to 32 min.", "r²SCAN single point (22 atoms, 576 k-points): 2.1 min on 16 vCPUs (AMD EPYC).", "r²SCAN relaxation in a fixed cell, 3 runs (cell with vacuum): from 40 s (33 atoms, 25 k-points, 4 steps) to 3.8 min (66 atoms, 15 k-points, 5 steps) on 16 vCPUs (AMD EPYC), summing to 5.4 min.", "r²SCAN single point, 3 runs (cell with vacuum): from 52 s (22 atoms, 81 k-points) to 8.3 min (66 atoms, 32 k-points) on 16 vCPUs, summing to 10 min.", "r²SCAN single point (11 atoms, 1,152 k-points): 2.1 min on 4 vCPUs (AMD EPYC).", "Together these used 9.7 vCPU-hours.", "These runs were for 6 cuts of its faces together."]}}